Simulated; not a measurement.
{"formula": "YFe4Sn6", "space_group": "I-42m", "property": "magnetic ground state among collinear orders", "method": {"name": "r²SCAN", "program": "dft", "known_error": "On metals of V to Ni other than oxides and halides in our tests, it told rightly whether a magnet has a net moment or is an antiferromagnet in 82 of 96, made strong magnets' net moments 14% too large on average, and gave moments to 13 of 22 that have no magnetic order. Its competing phases and elements may have used any of our builds. Put on one zero, their energies agreed within 0.13 meV per atom in nine of ten, but about one magnetic run in fifty ended in another state."}, "notes": ["The moments are spins alone, and a site's is that within a sphere whose radius is about 0.4 of its atom's shortest bond.", "A label such as Sn2 counts that element's sites, in the structure's order.", "The values with spin–orbit coupling rest on a further run, with no atom moved and the spins started along c. All the others leave it out.", "The polarisation is averaged over about 0.1 eV.", "Moments that are too large can reverse the polarisation's sign, as they do in iron.", "r²SCAN puts the magnetic metals Cr, Fe and Co too low in energy beside many of their compounds, so one that has been made can seem unstable, most of all where that element is among its competing phases. r²SCAN puts grey tin, the reference for Sn, about 0.1 eV per atom too far below white tin, the metal (against the real difference in Mehl et al., arXiv:2010.07168). So a metal's formation energy can be about 0.1 eV too high for each Sn atom, as our fit to measured intermetallics also finds, with a wide scatter. That changes its energy above the hull only where elemental Sn is a competing phase.", "In our tests r²SCAN made most magnetic metals' net moments too large, a few by over half. A weak moment can be several times too large, and even a large one may not be real."], "caution": "Some of these results are doubtful; see the notes after them.", "structure": {"cell": {"a": 6.889, "c": 9.518}, "sites": [["Y", "2a", 0, 0, 0], ["Fe", "8i", 0.1534, 0.1534, 0.4387], ["Sn", "4c", 0, 0.5, 0], ["Sn", "8i", 0.1887, 0.1887, 0.718]], "relaxed_in": "r²SCAN", "starting_structure": "a guess, made by putting other elements into another crystal's structure, and relaxing or resizing it with learned potentials"}, "values": {"magnetic_order": "ferromagnetic", "kind_of_order_is_decided_in_this_method": true, "net_moment_μB_per_formula_unit": 9.25, "magnetisation_T": 0.48, "site_moments_μB": {"Y": -0.06, "Fe": 2.54, "Sn2": -0.04}, "spin_polarisation_at_fermi_level_percent": 4, "with_spin_orbit": {"sizes_of_spin_moments_μB": {"Fe": 2.51}, "net_spin_moment_μB_per_formula_unit": 9.08}, "without_it_on_the_same_k_points": {"sizes_of_spin_moments_μB": {"Fe": 2.51}, "net_spin_moment_μB_per_formula_unit": 9.08}, "list_of_orders": [{"order": "parallel spins", "energy_meV_per_magnetic_atom": 0}, {"order": "spins opposed in none of the Fe–Fe pairs at 2.41 Å, all at 4.92 Å and half at 5.12 Å", "energy_meV_per_magnetic_atom": 43}, {"order": "spins opposed in none of the Fe–Fe pairs at 2.41 Å, none at 4.92 Å and all at 5.12 Å", "energy_meV_per_magnetic_atom": 75}, {"order": "spins opposed in half of the Fe–Fe pairs at 2.41 Å, half at 4.92 Å and half at 5.12 Å", "energy_meV_per_magnetic_atom": 167}, {"order": "spins opposed in all of the Fe–Fe pairs at 2.41 Å, all at 4.92 Å and all at 5.12 Å", "energy_meV_per_magnetic_atom": 328}]}, "ground_state": {"method": "r²SCAN", "program": "dft", "energy_above_hull_meV_per_atom": 158}, "notes_on_the_results": {"notes": ["By their coarse meshes of k-points, the list's energies can be several meV off.", "This is the lowest state found from ten collinear starts. The list's distances and energies, per Fe, are from rougher runs with fewer k-points, on the structure relaxed from parallel spins. With the two compared states relaxed and with the full k-points, the best other state lies 18.7 meV per Fe higher. The list leaves out further states, from +181 up.", "The best other state, which lay at +43 meV per Fe in the rougher runs, has relaxed into a structure that differs from the ground state's by a strain of up to 3.4% and shifts of up to 0.10 Å. A start with parallel spins that is relaxed from there reaches no clearly lower form."]}}